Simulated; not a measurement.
{"formula": "Fe2IrCl8", "space_group": "Cm", "property": "Mössbauer parameters", "of": {"nucleus": "193Ir"}, "method": {"name": "r²SCAN+rVV10", "program": "our DFT code", "known_error": "In our tests its isomer shifts missed 7 measured ones by 0.12 mm/s on average, of a range of 2.5, but none was in an alloy."}, "notes": ["The parameters are for atoms at rest. They are calculated with harder PAW data than usual. Velocities are for the γ ray of 73 keV. They are calculated without the U, on the structure and in the magnetic order that r²SCAN+U+rVV10 gave. The splitting has the sign of eQVzz, for the ground level's tabulated quadrupole moment Q of +751 mb (Stone, IAEA, INDC(NDS)-0833, 2021).", "The hyperfine field rests on the calculated magnetic order, leaves out its orbital and dipolar parts, which can be as large, and isn't given as a value. It has hardly been tested at this nucleus, and may be several times off.", "The isomer shift is against Ir metal, from the density at the nucleus by a straight line that is fitted to the measured shifts of 7 sites. So few sites make the known error itself unsure, and five of them are complex ions, which we calculated in salts of our own choice. We have compared this nucleus's splitting with measurement in only one oxide, where they agreed.", "Spin–orbit coupling is left out, which can move the gradients at and beside Ir. In our tests it moved some heavy elements' by next to nothing, and Bi's in Bi₂Se₃ by over half.", "The gradients are those of the magnetic state, whose order, uneven filling of the orbitals or slight distortion can give a site a gradient or an asymmetry that the structure's symmetry forbids.", "In our repeats, our DFT code's and VASP's largest splittings of this nucleus differed by over a quarter in 8 of 34 crystals.", "The remaining notes are on the crystal's structure and ground state.", "In our tests on five chlorides and bromides, the gap in r²SCAN with a U was up to 1.5 eV too narrow.", "r²SCAN+U+rVV10 can choose the wrong magnetic order, or give one to a crystal that really has none.", "With a U, an order of the d orbitals can distort a crystal far more than it really does."], "caution": "Some of these results are doubtful; see the notes after them.", "structure": {"cell": {"a": 13.122, "b": 6.914, "c": 5.989, "beta": 90.46}, "sites": [["Fe", "2a", 0, 0, 0], ["Fe", "2a", 0.3192, 0, 0.8604], ["Ir", "2a", 0.1478, 0, 0.4288], ["Cl", "2a", 0.3048, 0, 0.2458], ["Cl", "2a", 0.4803, 0, 0.7603], ["Cl", "2a", 0.8411, 0, 0.0868], ["Cl", "2a", 0.9921, 0, 0.6209], ["Cl", "4b", 0.083, 0.2416, 0.1847], ["Cl", "4b", 0.2155, 0.2324, 0.6705]], "relaxed_in": "r²SCAN+U+rVV10 (U = 2.5 eV on Fe)", "starting_structure": "a calculated one from the Alexandria database"}, "values": {"sites": {"Ir": {"isomer_shift_mm_per_s": -1.85, "contact_hyperfine_field_T": null}}}, "ground_state": {"method": "r²SCAN+U+rVV10", "program": "our DFT code", "energy_above_hull_meV_per_atom": 108, "magnetic_order": "antiferromagnetic"}, "notes_on_the_results": {"notes": ["At Ir the calculation gives a contact hyperfine field of size 1.1 T.", "By Löwdin's projections, Ir's d orbitals hold 7.65 electrons, and dxy + dx²−y² − (dxz + dyz)/2 − dz² is −0.04, with z along the axis of Vzz. These counts move charge from anions to cations, so they compare only between sites with like neighbours, and to about 0.03 electron. A positive imbalance makes Vzz more positive, but uneven p orbitals, which aren't counted, often outweigh it.", "By our DFT code in r²SCAN+rVV10 the crystal is a metal, with moments of up to 3.62 μB, so these values are of another state than our DFT code's in r²SCAN+U+rVV10.", "The remaining notes are on the crystal's structure and ground state.", "The crystal's relaxation began in space group C2/m with 11 atoms in the primitive cell, and didn't keep that symmetry.", "The electrons with a U may settle in several states, and this is the lowest that a search found in this cell."]}, "run_times": {"this_property": ["Our DFT code, r²SCAN+rVV10 single point, 3 runs (22 atoms, spin-polarised): from 65 s (18 k-points) to 5.5 min (168 k-points) on 16 vCPUs (Intel Xeon), summing to 9.7 min.", "Our DFT code, r²SCAN+rVV10 single point with electric field gradients, 2 runs (22 atoms, spin-polarised, 800 eV cutoff): 15 min (168 k-points) and 78 min (360 k-points) on 16 vCPUs (Intel Xeon).", "Together these used 27 vCPU-hours."]}}